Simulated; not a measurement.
{"series": "Mg on Ga in GaAs", "what_changes": "the dopant's concentration, and with it the shape of its ordered array", "about": "These values are gathered from the members' own records, and the series may have further members that aren't given here. A pair of members is compared in the methods that have both. The methods disagree on it if two put it in opposite orders, each by more than any stated margin, and it's otherwise too close to tell if one is within that margin. Signs are counted likewise. A percentage is null where the mean size is within the margin. Agreement between methods doesn't show that they're right.", "quantities": [{"quantity": "free electrons for each dopant, with holes negative", "methods_and_checks": ["Plane-wave PAW calculations in VASP 6.6.1 (our patched build) of ordered supercells with the undoped lattice, on r²SCAN's structures (with rVV10 in a layered host), with no spin–orbit coupling. Our own script unfolds their bands onto the host's."], "members": [{"member": "1.56% of the Ga sites (3.4×10²⁰ cm⁻³)", "r²SCAN": -1.0, "TASK": -1.0, "LAK": -1.0}, {"member": "3.12% of the Ga sites (6.9×10²⁰ cm⁻³)", "HSE06": -1.0, "r²SCAN": -1.0, "TASK": -1.0, "LAK": -1.0}, {"member": "3.7% of the Ga sites (8.1×10²⁰ cm⁻³)", "HSE06": -1.0, "r²SCAN": -1.0, "TASK": -1.0, "LAK": -1.0}, {"member": "6.25% of the Ga sites (1.4×10²¹ cm⁻³)", "HSE06": -1.0, "r²SCAN": -1.0, "TASK": -1.0, "LAK": -1.0}], "agreement": {"margin": 0.15, "all methods": {"on_each_member's_sign": {"agree": 4, "disagree": 0}, "on_each_pair's_order": {"agree": 0, "disagree": 0, "too_close_to_tell": 6}}, "TASK against r²SCAN": {"on_each_member's_sign": {"agree": 4, "disagree": 0}, "on_each_pair's_order": {"agree": 0, "disagree": 0, "too_close_to_tell": 6}, "mean_difference": 0.0, "mean_absolute_difference_as_percent_of_the_mean_size": 0.0, "mean_absolute_difference_in_changes_between_members_as_percent_of_their_mean_size": null}, "LAK against r²SCAN": {"on_each_member's_sign": {"agree": 4, "disagree": 0}, "on_each_pair's_order": {"agree": 0, "disagree": 0, "too_close_to_tell": 6}, "mean_difference": 0.0, "mean_absolute_difference_as_percent_of_the_mean_size": 0.0, "mean_absolute_difference_in_changes_between_members_as_percent_of_their_mean_size": null}, "HSE06 against r²SCAN": {"on_each_member's_sign": {"agree": 3, "disagree": 0}, "on_each_pair's_order": {"agree": 0, "disagree": 0, "too_close_to_tell": 3}, "mean_difference": 0.0, "mean_absolute_difference_as_percent_of_the_mean_size": 0.0, "mean_absolute_difference_in_changes_between_members_as_percent_of_their_mean_size": null}}}, {"quantity": "the change in the gap between the host's band edges, at the undoped lattice, in eV", "methods_and_checks": ["Plane-wave PAW calculations in VASP 6.6.1 (our patched build) of ordered supercells with the undoped lattice, on r²SCAN's structures (with rVV10 in a layered host), with no spin–orbit coupling. Our own script unfolds their bands onto the host's. None of these functionals has the carriers' dynamical screening, which narrows a real doped crystal's gap, and only the hybrid has part of their exchange. The gap's narrowing by carriers missed our check: for Si in β-Ga₂O₃ and Zn in GaAs, HSE06 gave only about 12% of that inferred from measurements, and the meta-GGAs about 5%. For 11 isovalent dopants in tetrahedral hosts and In₂O₃, HSE06's change of gap, with the lattice free, always had the measured sign, and a median error of 0.02 eV, or 18% (15 to 34% in the meta-GGAs). It missed our check on the differences between one host's dopants. The array's shape matters. For 147 dopants in two shapes of cell, scaled to one concentration, r²SCAN's change of gap differed by a median of 0.012 eV (28% of it), and for one in ten by over 0.04 eV, or more than its own size. The edges are the host's own, at Γ and at Γ, and each is the mean of any states that the dopant splits, at one k-point of the cell. Its own states, a split-off one or another valley may lie further into the gap."], "members": [{"member": "1.56% of the Ga sites (3.4×10²⁰ cm⁻³)", "r²SCAN": 0.004, "TASK": 0.0, "LAK": -0.004}, {"member": "3.12% of the Ga sites (6.9×10²⁰ cm⁻³)", "HSE06": -0.005, "r²SCAN": 0.019, "TASK": 0.009, "LAK": 0.002}, {"member": "3.7% of the Ga sites (8.1×10²⁰ cm⁻³)", "HSE06": -0.029, "r²SCAN": 0.003, "TASK": -0.003, "LAK": -0.012}, {"member": "6.25% of the Ga sites (1.4×10²¹ cm⁻³)", "HSE06": 0.067, "r²SCAN": 0.095, "TASK": 0.104, "LAK": 0.07}], "agreement": {"margin": 0.01, "all methods": {"on_each_member's_sign": {"agree": 1, "disagree": 0, "too_close_to_tell": 3}, "on_each_pair's_order": {"agree": 4, "disagree": 0, "too_close_to_tell": 2}}, "TASK against r²SCAN": {"on_each_member's_sign": {"agree": 1, "disagree": 0, "too_close_to_tell": 3}, "on_each_pair's_order": {"agree": 4, "disagree": 0, "too_close_to_tell": 2}, "mean_difference": -0.00275, "mean_absolute_difference_as_percent_of_the_mean_size": 24.0, "mean_absolute_difference_in_changes_between_members_as_percent_of_their_mean_size": 20.3}, "LAK against r²SCAN": {"on_each_member's_sign": {"agree": 1, "disagree": 0, "too_close_to_tell": 3}, "on_each_pair's_order": {"agree": 4, "disagree": 0, "too_close_to_tell": 2}, "mean_difference": -0.0163, "mean_absolute_difference_as_percent_of_the_mean_size": 53.7, "mean_absolute_difference_in_changes_between_members_as_percent_of_their_mean_size": 18.2}, "HSE06 against r²SCAN": {"on_each_member's_sign": {"agree": 1, "disagree": 0, "too_close_to_tell": 2}, "on_each_pair's_order": {"agree": 3, "disagree": 0}, "mean_difference": -0.028, "mean_absolute_difference_as_percent_of_the_mean_size": 71.8, "mean_absolute_difference_in_changes_between_members_as_percent_of_their_mean_size": 8.7}}}, {"quantity": "the change in the gap once the lattice is free, in eV", "methods_and_checks": ["Plane-wave PAW calculations in VASP 6.6.1 (our patched build) of ordered supercells with the undoped lattice, on r²SCAN's structures (with rVV10 in a layered host), with no spin–orbit coupling. Our own script unfolds their bands onto the host's. None of these functionals has the carriers' dynamical screening, which narrows a real doped crystal's gap, and only the hybrid has part of their exchange. The gap's narrowing by carriers missed our check: for Si in β-Ga₂O₃ and Zn in GaAs, HSE06 gave only about 12% of that inferred from measurements, and the meta-GGAs about 5%. For 11 isovalent dopants in tetrahedral hosts and In₂O₃, HSE06's change of gap, with the lattice free, always had the measured sign, and a median error of 0.02 eV, or 18% (15 to 34% in the meta-GGAs). It missed our check on the differences between one host's dopants. The array's shape matters. For 147 dopants in two shapes of cell, scaled to one concentration, r²SCAN's change of gap differed by a median of 0.012 eV (28% of it), and for one in ten by over 0.04 eV, or more than its own size. The edges are the host's own, at Γ and at Γ, and each is the mean of any states that the dopant splits, at one k-point of the cell. Its own states, a split-off one or another valley may lie further into the gap. To that is added the undoped host's change of gap, in r²SCAN, under the strain that would free the doped cell."], "members": [{"member": "1.56% of the Ga sites (3.4×10²⁰ cm⁻³)", "r²SCAN": -0.014, "TASK": -0.018, "LAK": -0.022}, {"member": "3.12% of the Ga sites (6.9×10²⁰ cm⁻³)", "HSE06": -0.042, "r²SCAN": -0.018, "TASK": -0.028, "LAK": -0.035}, {"member": "3.7% of the Ga sites (8.1×10²⁰ cm⁻³)", "HSE06": -0.072, "r²SCAN": -0.041, "TASK": -0.047, "LAK": -0.056}, {"member": "6.25% of the Ga sites (1.4×10²¹ cm⁻³)", "HSE06": -0.008, "r²SCAN": 0.02, "TASK": 0.029, "LAK": -0.005}], "agreement": {"margin": 0.01, "all methods": {"on_each_member's_sign": {"agree": 3, "disagree": 0, "too_close_to_tell": 1}, "on_each_pair's_order": {"agree": 5, "disagree": 0, "too_close_to_tell": 1}}, "TASK against r²SCAN": {"on_each_member's_sign": {"agree": 4, "disagree": 0}, "on_each_pair's_order": {"agree": 5, "disagree": 0, "too_close_to_tell": 1}, "mean_difference": -0.00275, "mean_absolute_difference_as_percent_of_the_mean_size": 31.2, "mean_absolute_difference_in_changes_between_members_as_percent_of_their_mean_size": 31.6}, "LAK against r²SCAN": {"on_each_member's_sign": {"agree": 3, "disagree": 0, "too_close_to_tell": 1}, "on_each_pair's_order": {"agree": 5, "disagree": 0, "too_close_to_tell": 1}, "mean_difference": -0.0163, "mean_absolute_difference_as_percent_of_the_mean_size": 69.9, "mean_absolute_difference_in_changes_between_members_as_percent_of_their_mean_size": 28.3}, "HSE06 against r²SCAN": {"on_each_member's_sign": {"agree": 2, "disagree": 0, "too_close_to_tell": 1}, "on_each_pair's_order": {"agree": 3, "disagree": 0}, "mean_difference": -0.0277, "mean_absolute_difference_as_percent_of_the_mean_size": 105.1, "mean_absolute_difference_in_changes_between_members_as_percent_of_their_mean_size": 11.5}}}, {"quantity": "the Fermi level's depth into the valence band, in eV", "methods_and_checks": ["Plane-wave PAW calculations in VASP 6.6.1 (our patched build) of ordered supercells with the undoped lattice, on r²SCAN's structures (with rVV10 in a layered host), with no spin–orbit coupling. Our own script unfolds their bands onto the host's. The rise of the absorption edge, or of the Fermi level over the valence edge, missed our check: for 10 donors in oxides and GaN, HSE06's was always above the measured one, by a median of 0.24 eV, or 82%, and the meta-GGAs' by 0.23 to 0.29 eV. It had the right order in 39 of the 41 pairs of one lab's samples that differ by over 0.05 eV. Between two shapes of cell, for 120 donors and acceptors in r²SCAN, the dopant's effect on the Fermi level differed by a median of 0.006 eV (2% of its depth), and for one in ten by over 0.04 eV (9%). Its effect on the mass differed by under 4% of the mass for nine in ten."], "members": [{"member": "1.56% of the Ga sites (3.4×10²⁰ cm⁻³)", "r²SCAN": 0.137, "TASK": 0.144, "LAK": 0.135}, {"member": "3.12% of the Ga sites (6.9×10²⁰ cm⁻³)", "HSE06": 0.22, "r²SCAN": 0.211, "TASK": 0.221, "LAK": 0.208}, {"member": "3.7% of the Ga sites (8.1×10²⁰ cm⁻³)", "HSE06": 0.249, "r²SCAN": 0.234, "TASK": 0.243, "LAK": 0.23}, {"member": "6.25% of the Ga sites (1.4×10²¹ cm⁻³)", "HSE06": 0.324, "r²SCAN": 0.312, "TASK": 0.324, "LAK": 0.307}], "agreement": {"margin": 0.03, "all methods": {"on_each_member's_sign": {"agree": 4, "disagree": 0}, "on_each_pair's_order": {"agree": 5, "disagree": 0, "too_close_to_tell": 1}}, "TASK against r²SCAN": {"on_each_member's_sign": {"agree": 4, "disagree": 0}, "on_each_pair's_order": {"agree": 5, "disagree": 0, "too_close_to_tell": 1}, "mean_difference": 0.0095, "mean_absolute_difference_as_percent_of_the_mean_size": 4.3, "mean_absolute_difference_in_changes_between_members_as_percent_of_their_mean_size": 2.9}, "LAK against r²SCAN": {"on_each_member's_sign": {"agree": 4, "disagree": 0}, "on_each_pair's_order": {"agree": 5, "disagree": 0, "too_close_to_tell": 1}, "mean_difference": -0.0035, "mean_absolute_difference_as_percent_of_the_mean_size": 1.6, "mean_absolute_difference_in_changes_between_members_as_percent_of_their_mean_size": 1.8}, "HSE06 against r²SCAN": {"on_each_member's_sign": {"agree": 3, "disagree": 0}, "on_each_pair's_order": {"agree": 2, "disagree": 0, "too_close_to_tell": 1}, "mean_difference": 0.012, "mean_absolute_difference_as_percent_of_the_mean_size": 4.8, "mean_absolute_difference_in_changes_between_members_as_percent_of_their_mean_size": 5.9}}}, {"quantity": "the holes' optical mass, in free electron masses", "methods_and_checks": ["Plane-wave PAW calculations in VASP 6.6.1 (our patched build) of ordered supercells with the undoped lattice, on r²SCAN's structures (with rVV10 in a layered host), with no spin–orbit coupling. Our own script unfolds their bands onto the host's. The masses missed our check against measured plasma energies: for 10 pairs of host and dopant, HSE06's median error was 32%, and the meta-GGAs' 19 to 34%. In HSE06, Mo in In₂O₃ got no mass, and counts as a miss. P in Ge was within 1%, Sn in In₂O₃ about 10% too light, C in GaAs 45% too heavy, and Nb in SrTiO₃ 65% too light. Two labs' masses for Al in ZnO themselves differ by a factor of 1.8. Between two shapes of cell, for 120 donors and acceptors in r²SCAN, the dopant's effect on the Fermi level differed by a median of 0.006 eV (2% of its depth), and for one in ten by over 0.04 eV (9%). Its effect on the mass differed by under 4% of the mass for nine in ten."], "members": [{"member": "1.56% of the Ga sites (3.4×10²⁰ cm⁻³)", "r²SCAN": 0.402, "TASK": 0.393, "LAK": 0.418}, {"member": "3.12% of the Ga sites (6.9×10²⁰ cm⁻³)", "HSE06": 0.409, "r²SCAN": 0.42, "TASK": 0.413, "LAK": 0.438}, {"member": "3.7% of the Ga sites (8.1×10²⁰ cm⁻³)", "HSE06": 0.419, "r²SCAN": 0.433, "TASK": 0.427, "LAK": 0.452}, {"member": "6.25% of the Ga sites (1.4×10²¹ cm⁻³)", "HSE06": 0.452, "r²SCAN": 0.468, "TASK": 0.461, "LAK": 0.486}], "agreement": {"margin": 0.04, "all methods": {"on_each_member's_sign": {"agree": 4, "disagree": 0}, "on_each_pair's_order": {"agree": 2, "disagree": 0, "too_close_to_tell": 4}}, "TASK against r²SCAN": {"on_each_member's_sign": {"agree": 4, "disagree": 0}, "on_each_pair's_order": {"agree": 2, "disagree": 0, "too_close_to_tell": 4}, "mean_difference": -0.00725, "mean_absolute_difference_as_percent_of_the_mean_size": 1.7, "mean_absolute_difference_in_changes_between_members_as_percent_of_their_mean_size": null}, "LAK against r²SCAN": {"on_each_member's_sign": {"agree": 4, "disagree": 0}, "on_each_pair's_order": {"agree": 2, "disagree": 0, "too_close_to_tell": 4}, "mean_difference": 0.0177, "mean_absolute_difference_as_percent_of_the_mean_size": 4.1, "mean_absolute_difference_in_changes_between_members_as_percent_of_their_mean_size": null}, "HSE06 against r²SCAN": {"on_each_member's_sign": {"agree": 3, "disagree": 0}, "on_each_pair's_order": {"agree": 1, "disagree": 0, "too_close_to_tell": 2}, "mean_difference": -0.0137, "mean_absolute_difference_as_percent_of_the_mean_size": 3.1, "mean_absolute_difference_in_changes_between_members_as_percent_of_their_mean_size": null}}}, {"quantity": "the holes' optical mass over that of the undoped host's rigid bands with as many, less one, in %", "methods_and_checks": ["Plane-wave PAW calculations in VASP 6.6.1 (our patched build) of ordered supercells with the undoped lattice, on r²SCAN's structures (with rVV10 in a layered host), with no spin–orbit coupling. Our own script unfolds their bands onto the host's. Between two shapes of cell, for 120 donors and acceptors in r²SCAN, the dopant's effect on the Fermi level differed by a median of 0.006 eV (2% of its depth), and for one in ten by over 0.04 eV (9%). Its effect on the mass differed by under 4% of the mass for nine in ten."], "members": [{"member": "1.56% of the Ga sites (3.4×10²⁰ cm⁻³)", "r²SCAN": 4.0, "TASK": 4.0, "LAK": 4.0}, {"member": "3.12% of the Ga sites (6.9×10²⁰ cm⁻³)", "HSE06": 3.0, "r²SCAN": 4.0, "TASK": 5.0, "LAK": 4.0}, {"member": "3.7% of the Ga sites (8.1×10²⁰ cm⁻³)", "HSE06": 4.0, "r²SCAN": 6.0, "TASK": 7.0, "LAK": 6.0}, {"member": "6.25% of the Ga sites (1.4×10²¹ cm⁻³)", "HSE06": 7.0, "r²SCAN": 9.0, "TASK": 10.0, "LAK": 8.0}], "agreement": {"margin": 8.0, "all methods": {"on_each_member's_sign": {"agree": 0, "disagree": 0, "too_close_to_tell": 4}, "on_each_pair's_order": {"agree": 0, "disagree": 0, "too_close_to_tell": 6}}, "TASK against r²SCAN": {"on_each_member's_sign": {"agree": 1, "disagree": 0, "too_close_to_tell": 3}, "on_each_pair's_order": {"agree": 0, "disagree": 0, "too_close_to_tell": 6}, "mean_difference": 0.75, "mean_absolute_difference_as_percent_of_the_mean_size": null, "mean_absolute_difference_in_changes_between_members_as_percent_of_their_mean_size": null}, "LAK against r²SCAN": {"on_each_member's_sign": {"agree": 0, "disagree": 0, "too_close_to_tell": 4}, "on_each_pair's_order": {"agree": 0, "disagree": 0, "too_close_to_tell": 6}, "mean_difference": -0.25, "mean_absolute_difference_as_percent_of_the_mean_size": null, "mean_absolute_difference_in_changes_between_members_as_percent_of_their_mean_size": null}, "HSE06 against r²SCAN": {"on_each_member's_sign": {"agree": 0, "disagree": 0, "too_close_to_tell": 3}, "on_each_pair's_order": {"agree": 0, "disagree": 0, "too_close_to_tell": 3}, "mean_difference": -1.67, "mean_absolute_difference_as_percent_of_the_mean_size": null, "mean_absolute_difference_in_changes_between_members_as_percent_of_their_mean_size": null}}}, {"quantity": "the rise of the vertical absorption edge with holes, at the undoped lattice, in eV", "methods_and_checks": ["Plane-wave PAW calculations in VASP 6.6.1 (our patched build) of ordered supercells with the undoped lattice, on r²SCAN's structures (with rVV10 in a layered host), with no spin–orbit coupling. Our own script unfolds their bands onto the host's. None of these functionals has the carriers' dynamical screening, which narrows a real doped crystal's gap, and only the hybrid has part of their exchange. The rise of the absorption edge, or of the Fermi level over the valence edge, missed our check: for 10 donors in oxides and GaN, HSE06's was always above the measured one, by a median of 0.24 eV, or 82%, and the meta-GGAs' by 0.23 to 0.29 eV. It had the right order in 39 of the 41 pairs of one lab's samples that differ by over 0.05 eV."], "members": [{"member": "1.56% of the Ga sites (3.4×10²⁰ cm⁻³)", "r²SCAN": 0.261, "TASK": 0.257, "LAK": 0.242}, {"member": "3.12% of the Ga sites (6.9×10²⁰ cm⁻³)", "HSE06": 0.397, "r²SCAN": 0.414, "TASK": 0.405, "LAK": 0.381}, {"member": "3.7% of the Ga sites (8.1×10²⁰ cm⁻³)", "HSE06": 0.423, "r²SCAN": 0.441, "TASK": 0.433, "LAK": 0.407}, {"member": "6.25% of the Ga sites (1.4×10²¹ cm⁻³)", "HSE06": 0.667, "r²SCAN": 0.685, "TASK": 0.69, "LAK": 0.635}], "agreement": {"margin": 0.03, "all methods": {"on_each_member's_sign": {"agree": 4, "disagree": 0}, "on_each_pair's_order": {"agree": 5, "disagree": 0, "too_close_to_tell": 1}}, "TASK against r²SCAN": {"on_each_member's_sign": {"agree": 4, "disagree": 0}, "on_each_pair's_order": {"agree": 5, "disagree": 0, "too_close_to_tell": 1}, "mean_difference": -0.004, "mean_absolute_difference_as_percent_of_the_mean_size": 1.4, "mean_absolute_difference_in_changes_between_members_as_percent_of_their_mean_size": 3.5}, "LAK against r²SCAN": {"on_each_member's_sign": {"agree": 4, "disagree": 0}, "on_each_pair's_order": {"agree": 5, "disagree": 0, "too_close_to_tell": 1}, "mean_difference": -0.034, "mean_absolute_difference_as_percent_of_the_mean_size": 7.6, "mean_absolute_difference_in_changes_between_members_as_percent_of_their_mean_size": 7.2}, "HSE06 against r²SCAN": {"on_each_member's_sign": {"agree": 3, "disagree": 0}, "on_each_pair's_order": {"agree": 2, "disagree": 0, "too_close_to_tell": 1}, "mean_difference": -0.0177, "mean_absolute_difference_as_percent_of_the_mean_size": 3.4, "mean_absolute_difference_in_changes_between_members_as_percent_of_their_mean_size": 0.4}}}, {"quantity": "the lattice's mean linear strain over the dopants' density, in Å³", "methods_and_checks": ["r²SCAN in VASP 6.6.1 (our patched build): the stress of an ordered supercell, relaxed at the undoped lattice, over the host's stiffness. Against measured lattices, for 17 dopants in Si, Ge, diamond, GaAs, GaSb and two oxides, the median error in the strain over the dopants' density was 0.25 Å³, or 9%, with every sign right, which passed our check. In those oxides, Nb's in SrTiO₃ was 1% too large, and Sn's in In₂O₃ 37% too small. It has no layered host."], "members": [{"member": "1.56% of the Ga sites (3.4×10²⁰ cm⁻³)", "r²SCAN": 2.17}, {"member": "3.12% of the Ga sites (6.9×10²⁰ cm⁻³)", "r²SCAN": 2.26}, {"member": "3.7% of the Ga sites (8.1×10²⁰ cm⁻³)", "r²SCAN": 2.25}, {"member": "6.25% of the Ga sites (1.4×10²¹ cm⁻³)", "r²SCAN": 2.27}]}]}